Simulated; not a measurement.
{"film": "amorphous In–Zn oxide (In:Zn = 1:1)", "defect": "two H in an oxygen vacancy", "method": "Plane-wave PAW DFT in VASP 6.6.1, with the potentials In_d, Ga_d_GW, Zn, O and H, at 450 eV, in a periodic amorphous cell of about 72 metal atoms, made self-consistent at the one k-point (¼, ¼, ¼). Each run begins with a rough one in PBEsol, which in a charged cell gives a BRMIX warning, as it starts from neutral atoms. Every run is a single point at a structure that r²SCAN relaxed in our DFT code, in a cell that a learned potential had quenched. A defect's structure is a minimum from a search about one site. It needn't be the lowest there, nor its charge the stable one. The cell has one defect for about 100 O, and a uniform background cancels any charge. Its O are matched to the perfect film's by the least movement, which also names any vacant site, and a distance from the defect is from the nearest of that site and its H. r²SCAN and LAK are meta-GGAs, and HSE06 is a screened hybrid. A quadrupole coupling, as NMR sees it, is C_Q = eQV_zz/h, where V_zz is the largest principal value in size of the electric field gradient at the nucleus, with the atoms at rest and no spin. η is that tensor's asymmetry, from 0 to 1, and near 1 the sign of C_Q means little. Q is 2.85783 for ²H, −25.58 for ¹⁷O, 772 for ¹¹⁵In, 107 for ⁷¹Ga and 122 for ⁶⁷Zn, in mb (Pyykkö, Mol. Phys. 116, 1328, 2018), the last good to 8%. The cores are frozen, so their polarisation is left out. The atoms described are any H, any hydroxyl's O, the nearest metal to any H on metal and, where electrons are trapped, the nearby metal or pair of metals whose spheres gain most s electrons in r²SCAN. Beside an H, those must also match the metals that hold the electrons in our DFT code. If that leaves no O or no metal, the most changed one is added, which is that within 4 Å whose 1s level the defect moves most, up or down. In, Ga and Zn count as bonded to O within 2.65, 2.35 and 2.5 Å, and to H within 2.45, 2.2 and 2.25, and H to O within 1.3.", "film's_making": "The film is modelled by 7 cubic, periodic and stoichiometric cells of 162 atoms, with no surface and no hydrogen of their own. A learned potential cooled each from a melt, at 10 K/ps from 1,900 to 700 K, at no pressure. 5 more of this film's cells were dropped for beginning to crystallise. r²SCAN relaxed the cells to zero pressure, though a cube keeps a shear stress of about 1 GPa, and aged them: it put a vacancy (neutral, and +2) or a proton at each O, or a hydride beside each metal atom, relaxed, undid that and relaxed again, and kept any form that was over 0.04 eV lower with no O–O or metal–metal bond. A wider search can still find lower ones. A sputtered or ALD film isn't made so, and its structure may differ.", "known_errors": "Against PySCF's r²SCAN with all electrons in 11 small molecules, the gradients at In, Ga and Zn were on average 10 to 12% too small with the usual potentials, and 2 to 4% with semicore ones, which free the next s and p shells. With either they were about 4% too small at O, and 3% too large at H. In four cells of amorphous InGaZnO₄, semicore potentials raised In's by 10%, Ga's by 9% and Zn's by 4%. No value here is corrected for that. In five defects' cells with the usual potentials, a cutoff of 600 eV or four k-points moved an element's in r²SCAN by under 1% on average. No larger cell was tried, and no second code has repeated a film.", "lab_check": "Against seven measured couplings of Zn, Ga and O in crystalline oxides and hydroxides, r²SCAN's median miss was 20%, which misses our bar of 15%, LAK's 20% and HSE06's 18%. r²SCAN's were 20 to 26% too small at three Ga, 43% at the one Zn, and up to 17% too large at three O. With semicore potentials, which we tried afterwards, its median miss was 18%. We found none at In or H, or in a film.", "series": "Quadrupole couplings: pairs of H in oxygen vacancies in amorphous In–Zn oxide (In:Zn = 1:1)", "cell": {"name": "cell 7, site 131", "atoms_with_no_defect": "In36 Zn36 O90", "side_Å": 12.81, "film's_density_g/cm³": 6.32}, "charge": "0", "hydrogen_is": "two H on metals", "metals_about_the_vacant_site_in_the_perfect_film": "In3Zn", "atoms_within_4_Å_of_the_defect_or_described_below,_by_their_numbers_in_this_cell,_xyz_in_Å": "the vacant site: -0.22 -1.07 -0.77; H 161: 0.00 0.00 0.00; H 162: -0.49 -2.00 -0.76; Zn 40: -1.47 0.37 -0.57; In 28: -1.17 -2.02 -2.46; In 5: 0.60 -1.34 1.14; In 25: -0.78 -3.99 -0.25; O 153: -0.89 2.26 -0.38; O 109: 2.30 -0.88 -0.38; O 126: 1.06 -3.38 0.63; O 114: -0.19 -4.01 -2.39; O 113: -2.70 -3.39 -1.10; O 145: -2.41 -0.32 -2.09; In 3: 1.23 2.37 -0.28; O 157: -0.58 -0.32 2.62; O 86: 1.83 1.45 1.41; O 117: -1.81 -3.13 1.50; In 24: 2.04 -0.43 -2.38; O 100: 0.37 -0.98 -3.57; O 121: -2.92 -0.21 0.61; O 134: 1.67 1.58 -2.09; Zn 57: 2.64 -2.80 -0.51; Zn 58: 0.69 1.33 2.90; In 10: -3.55 -2.29 0.55; O 78: 2.36 -1.27 2.27; O 135: 2.55 -2.68 -2.48; In 34: 3.52 0.19 1.01; Zn 64: -1.91 3.04 1.05; In 6: -2.71 0.06 2.67; Zn 45: 1.61 -4.36 -2.96; O 75: -2.38 -2.60 -4.07; Zn 48: -1.58 2.86 -2.11", "nuclei": [{"nucleus": "²H of atom 161", "is": "an H on metal", "neighbours_(and_how_many_O_each_metal_has)": "Zn at 1.62 Å (3 O), In at 1.86 Å (4 O); nearest O at 2.46 and 2.50 Å; H at 2.20 Å", "C_Q_MHz": {"r²SCAN": 0.073, "LAK": 0.075, "HSE06": 0.075}, "η": {"r²SCAN": 0.32, "LAK": 0.32, "HSE06": 0.32}}, {"nucleus": "²H of atom 162", "is": "an H on metal", "neighbours_(and_how_many_O_each_metal_has)": "In at 1.83 Å (5 O), In at 2.07 Å (5 O), In at 2.29 Å (4 O); nearest O at 2.50 and 2.61 Å; H at 2.20 Å", "C_Q_MHz": {"r²SCAN": 0.043, "LAK": 0.045, "HSE06": 0.044}, "η": {"r²SCAN": 0.73, "LAK": 0.74, "HSE06": 0.72}}, {"nucleus": "¹⁷O of atom 86", "is": "the most changed O within 4 Å", "neighbours_(and_how_many_O_each_metal_has)": "Zn at 1.88 Å (4 O), In at 2.01 Å (4 O), In at 2.15 Å (6 O)", "from_the_defect_Å": 2.73, "in_the_perfect_film": "Zn at 1.89 Å (4 O), In at 2.03 Å (4 O), In at 2.21 Å (6 O), In at 2.48 Å (6 O)", "moved_from_there_Å": 0.44, "in_the_perfect_film_in_r²SCAN": {"C_Q_MHz": 2.83, "η": 0.86}, "C_Q_MHz": {"r²SCAN": 5.15, "LAK": 4.78, "HSE06": 5.38}, "η": {"r²SCAN": 0.35, "LAK": 0.37, "HSE06": 0.34}}, {"nucleus": "⁶⁷Zn of atom 40", "is": "the nearest metal to an H on metal", "neighbours": "O at 1.92, 1.95 and 1.99 Å; H at 1.62 Å; nearest metal Zn at 2.92 Å", "from_the_defect_Å": 1.62, "in_the_perfect_film": "O at 1.93, 1.93, 1.95 and 2.00 Å; nearest metal Zn at 2.86 Å", "moved_from_there_Å": 0.06, "in_the_perfect_film_in_r²SCAN": {"C_Q_MHz": 16.9, "η": 0.45}, "C_Q_MHz": {"r²SCAN": -20.2, "LAK": -20.6, "HSE06": -21.0}, "η": {"r²SCAN": 0.51, "LAK": 0.49, "HSE06": 0.47}}, {"nucleus": "¹¹⁵In of atom 28", "is": "the nearest metal to an H on metal", "neighbours": "O at 2.09, 2.14, 2.17, 2.23 and 2.46 Å; H at 1.83 Å; nearest metal Zn at 2.80 Å", "from_the_defect_Å": 1.83, "in_the_perfect_film": "O at 2.10, 2.13, 2.20, 2.21, 2.24 and 2.32 Å; nearest metal Zn at 2.79 Å", "moved_from_there_Å": 0.2, "in_the_perfect_film_in_r²SCAN": {"C_Q_MHz": -175, "η": 0.53}, "C_Q_MHz": {"r²SCAN": 218, "LAK": 217, "HSE06": 231}, "η": {"r²SCAN": 0.97, "LAK": 0.99, "HSE06": 0.92}}], "other_atoms_within_4_Å": {"columns": "the atom (and its neighbours), its distance from the defect in Å, C_Q in MHz in the perfect film in r²SCAN, the same here in r²SCAN, LAK and HSE06, and η here in r²SCAN", "rows": ["In 5 (4 O and 2 H, was 6 O) 1.86 253 225 222 237 0.85", "In 25 (5 O and 1 H, was 5 O) 2.07 -77 -122 -121 -131 0.68", "O 153 (InZn3) 2.46 -1.96 2.21 2.17 2.29 0.85", "O 109 (In3Zn) 2.50 2.24 2.31 2.13 2.47 0.78", "O 126 (In2Zn2) 2.50 1.70 2.08 1.99 2.16 0.93", "O 114 (In2Zn2) 2.61 3.05 2.27 2.11 2.44 0.55", "O 113 (In4) 2.63 -3.13 2.62 2.50 2.73 0.86", "O 145 (InZn2, was In2Zn2) 2.67 5.25 5.17 4.90 5.37 0.31", "In 3 (4 O) 2.68 289 215 211 229 0.45", "O 157 (In3Zn) 2.70 -2.83 -2.33 -2.15 -2.51 0.11", "O 117 (In3) 2.84 4.61 3.64 3.34 3.91 0.58", "In 24 (5 O, was 6 O) 2.85 281 141 141 148 0.12", "O 100 (In4) 2.86 1.52 -1.39 -1.26 -1.48 0.78", "O 121 (In3Zn) 2.99 -1.61 -1.55 -1.47 -1.64 0.62", "O 134 (In3) 3.11 5.79 5.59 5.16 5.90 0.45", "Zn 57 (4 O) 3.24 -16.1 -16.7 -17.0 -17.4 0.86", "Zn 58 (4 O) 3.26 28.0 26.3 26.9 26.8 0.78", "In 10 (6 O) 3.33 228 237 234 250 0.26", "O 78 (In2Zn2) 3.52 2.60 2.65 2.50 2.81 0.76", "O 135 (In2Zn2) 3.56 1.62 2.13 1.98 2.23 0.56", "In 34 (6 O) 3.67 -213 -139 -138 -146 0.86", "Zn 64 (4 O) 3.74 26.2 27.8 28.2 28.1 0.62", "In 6 (5 O) 3.81 -230 -194 -193 -204 0.89", "Zn 45 (4 O) 3.85 17.2 -17.3 -17.5 -18.0 0.99", "O 75 (In2Zn2) 3.86 4.79 4.75 4.43 4.97 0.35", "Zn 48 (4 O) 3.88 11.4 12.6 13.1 12.8 0.89"]}, "run_times": ["r²SCAN ground state, with core levels and field gradients, in VASP, 2 runs (162 to 163 atoms): 547 to 746 s each on 16 vCPUs (AMD EPYC).", "LAK ground state, with core levels and field gradients, in VASP (163 atoms): 682 s on 16 vCPUs (Intel Xeon).", "HSE06 ground state, with core levels and field gradients, in VASP (163 atoms): 3,084 s on 16 vCPUs (Intel Xeon)."]}